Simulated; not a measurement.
{"formula": "Mg3Zn", "space_group": "Cmcm", "property": "optical response and colour of a metal", "method": {"name": "r²SCAN", "program": "dft", "known_error": "In our tests on 21 metals, its reflectance near 633 nm missed the measured one by 4 percentage points in the median, but by 19 to 28 in copper, TiN and AuAl₂, and in an earlier test by 38 in VN."}, "notes": ["The spectrum is that of independent particles, without local fields or spin–orbit coupling. The free electrons' damping isn't calculated, but taken as 0.1 eV. The transitions between bands are smeared by 0.1 eV, and their lifetimes, which would smooth peaks and dips, are left out.", "A reflectance is a flat surface's at normal incidence, and the colour is that of its mirror reflection in daylight. They and ε are means over polarisations. The film is free-standing and has that mean ε, and the sunlight is AM1.5G. The sphere is far smaller than the wavelength, and a value for a range is a mean over photon energy.", "The lowest plasmon is taken as the first energy at which ε₁ rises through zero with an ε₂ under 2, or under 5 if that zero is sharp. The strongest peak of energy loss can lie far higher. Over 8 eV ε₁ often grazes zero, so the plasmon can be many eV wide, and another zero could have counted. Its energy hasn't been tested against measurement."], "caution": "The crystal's structure or ground state is in some doubt; see the notes after the results.", "values": {"unscreened_plasma_energy_of_free_electrons_eV": 6.22, "least_unscreened_plasma_energy_over_polarisations_eV": 6.0, "polarisation_of_plasmon_and_onset": "none, as they are those of the mean ε", "lowest_plasmon_eV": 11.35, "interband_onset_eV": null, "reflectance_percent": {"450 nm": 87, "550 nm": 87, "633 nm": 86, "650 nm": 85}, "permittivity_at_633_nm": {"ε1": -35, "ε2": 20}, "interband_ε2": {"0.5 eV": 112, "0.75 eV": 78, "1 eV": 97, "1.25 eV": 58, "1.5 eV": 43, "2 eV": 18, "3 eV": 4.2, "5 eV": 0.86}, "plasmonic_quality_−ε1/ε2_at_633_nm": 1.8, "colour_CIELAB": {"L*": 95, "a*": 0, "b*": -1, "C*": 1}, "sunlight_absorbed_by_an_opaque_piece_percent": 15, "daylight_through_a_10_nm_film_percent": 16, "width_of_hyperbolic_range_eV": 0.0, "absorption_of_a_small_sphere_in_water_um2_per_um3": {"400 to 700 nm": 5.3, "700 to 1350 nm": 1.6}, "mean_interband_ε2_from_800_to_2500_nm": 75}, "structure": {"cell": {"a": 3.22, "b": 10.95, "c": 9.059}, "sites": [["Mg", "4c", 0, 0.0396, 0.25], ["Mg", "8f", 0, 0.3643, 0.0348], ["Zn", "4c", 0, 0.7552, 0.25]], "relaxed_in": "r²SCAN", "starting_structure": "a calculated one from the Alexandria database"}, "ground_state": {"method": "r²SCAN", "program": "dft", "energy_above_hull_meV_per_atom": 10, "magnetic_order": "none"}, "notes_on_the_results": {"notes": ["The free electrons' plasma energy is 6.22 eV (6.4 along a, 6.0 along b and 6.3 along c). With the transitions between bands, the lowest plasmon lies at 11.35 eV, where the mean ε₁ rises through zero and ε₂, with the free electrons' part, is 0.20.", "The mean ε₂ of the transitions between bands is already over 1 at 0.3 eV, the lowest energy that is looked at, so no onset is given. But it falls under 1 higher up. Counting only energies below 5 eV, it stays there longest from 4.79 eV, and that stretch lasts up to 19 eV, as far as is looked. A clear window, in which it stays under 1 just above the plasmon, is looked for only where the plasmon lies under 5 eV.", "At 633 nm, depending on the polarisation, it reflects 86% along a, 87% along b and 84% along c, a contrast of 2 points by the unrounded values.", "The absorption of a small sphere of it in water has no strong, clear peak between 0.5 and 5 eV, but rises to 231 μm² per μm³ by 5 eV. The sphere's plasmon needs ε₁ near −3.5 and a small ε₂.", "From 0.79 eV to 0.97 eV, ε₁ is negative for one polarisation and positive for another. But to count as hyperbolic it has to be larger in size than ε₂ in both, and no such range is 0.05 eV wide. Within that stretch it comes nearest at 0.88 eV, where ε is −95 + 75i along a, 27 + 105i along b and −9.0 + 63i along c.", "The remaining notes are on the crystal's structure and ground state.", "The crystal's relaxation moved far from the starting structure.", "Learned potentials relaxed some other structures of this formula and put them higher, and DFT didn't calculate them, so one may still be lower."]}, "run_times": {"this_property": ["r²SCAN single point with independent-particle optics (8 atoms, 432 k-points, 216-point k-mesh for the optics, 91 bands, k·p interpolation between the k-points): 87 s on 4 vCPUs (AMD EPYC)."]}}